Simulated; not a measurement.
{"formula": "CsNpCl6", "space_group": "R-3m", "property": "electric field gradients and quadrupole couplings", "method": {"name": "r²SCAN+U (U = 1 eV on Np)", "program": "dft", "known_error": "In our tests on 74 crystals, none a known magnet or with a U, 83 quadrupole couplings lay typically 10% from the measured ones, but small ones can be far off, and in four salts with nearly degenerate d orbitals Fe's Mössbauer splittings were mostly 1.6 to 3 times too large."}, "notes": ["The gradients are for atoms at rest. Vzz is the tensor's principal value of largest size. A coupling is the size of eQVzz/h, for the isotope's tabulated quadrupole moment Q (Stone, IAEA, INDC(NDS)-0833, 2021).", "Spin–orbit coupling is left out, which can move the gradients at and beside Np. In our tests it moved some heavy elements' by next to nothing, and Bi's in Bi₂Se₃ by over half.", "The gradients are those of the magnetic state, whose order, uneven filling of the orbitals or slight distortion can give a site a gradient or an asymmetry that the structure's symmetry forbids. Where it makes a site's atoms differ, the largest is given. An NQR line leaves out the hyperfine field of that order, which would split it.", "The remaining notes are on the crystal's structure and ground state.", "The ground state's moments on neptunium are the spins alone, without the orbital moments that spin–orbit coupling brings. The real moments on neptunium, and their order, may be quite different, or they may vanish.", "r²SCAN+U can choose the wrong magnetic order, or give one to a crystal that really has none."], "caution": "Some of these results are doubtful; see the notes after them.", "structure": {"cell": {"a": 10.029, "c": 9.249}, "sites": [["Cs", "3a", 0, 0, 0], ["Np", "3b", 0, 0, 0.5], ["Cl", "18h", 0.1178, 0.8822, 0.66]], "relaxed_in": "r²SCAN+U (U = 1 eV on Np)", "starting_structure": "a calculated one from the Alexandria database"}, "values": {"sites": {"Cs": {"Vzz_1e21_V_per_m2": 0.59, "asymmetry": 0.96, "isotope": "133Cs", "quadrupole_coupling_size_MHz": 0.049, "highest_NQR_line_MHz": 0.009}, "Np": {"Vzz_1e21_V_per_m2": null}, "Cl": {"Vzz_1e21_V_per_m2": 7.01, "asymmetry": 0.39, "Vzz_axis": "towards a neighbouring Np", "isotope": "35Cl", "quadrupole_coupling_size_MHz": 13.8, "highest_NQR_line_MHz": 7.1}}}, "ground_state": {"method": "r²SCAN+U", "program": "dft", "energy_above_hull_meV_per_atom": 17, "magnetic_order": "antiferromagnetic"}, "notes_on_the_results": {"notes": ["In 10²¹ V/m², Vzz comes out as +5.54 (asymmetry 0.56) at Np. That isn't given as a value, since the f shell may be partly filled, and this calculation can't be relied on for which of its orbitals are filled.", "By Löwdin's projections, Cl's p orbital along the axis of Vzz holds 1.65 electrons, and the two across it 1.81 each on average. These counts move charge from anions to cations, so they compare only between sites with like neighbours, and to about 0.03 electron. In our tests an imbalance of under 0.2 electron followed the gradient poorly.", "Where the asymmetry is near 1, Vzz's sign and axis say little.", "The remaining notes are on the crystal's structure and ground state.", "An order of the f orbitals strains the crystal by up to 0.7% and shifts atoms by up to 0.01 Å, which is averaged out in the structure that is given.", "The electrons with a U may settle in several states, and this is the lowest that a search found in this cell."]}, "run_times": {"this_property": ["r²SCAN+U single point with electric field gradients (16 atoms, 96 k-points, spin-polarised): 67 s on 16 vCPUs (AMD EPYC).", "r²SCAN+U single point (16 atoms, 96 k-points, spin-polarised): 90 s on 16 vCPUs (AMD EPYC).", "Together these used 42 vCPU-minutes."]}}